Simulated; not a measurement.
{"formula": "Ba2Zn2In", "space_group": "Cmmm", "property": "electric field gradients and quadrupole couplings", "method": {"name": "r²SCAN", "program": "dft", "known_error": "In our tests on 74 crystals, 83 quadrupole couplings of various elements lay typically 10% from the measured ones, and within 25% four times in five, though small ones can be far off."}, "notes": ["The gradients are for atoms at rest. Vzz is the tensor's principal value of largest size. A coupling is the size of eQVzz/h, for the isotope's tabulated quadrupole moment Q (Stone, IAEA, INDC(NDS)-0833, 2021).", "Spin–orbit coupling is left out, which can move the gradients at and beside In. In our tests it moved some heavy elements' by next to nothing, and Bi's in Bi₂Se₃ by over half."], "caution": "Some of these results are doubtful; see the notes after them.", "values": {"sites": {"Ba": {"Vzz_1e21_V_per_m2": -2.92, "asymmetry": 0.12, "isotope": "137Ba", "quadrupole_coupling_size_MHz": 16.6, "highest_NQR_line_MHz": 8.34}, "Zn": {"Vzz_1e21_V_per_m2": 5.16, "asymmetry": 0.69, "isotope": "67Zn", "quadrupole_coupling_size_MHz": 15.2, "highest_NQR_line_MHz": 4.24}, "In": {"Vzz_1e21_V_per_m2": -2.05, "asymmetry": 0.23, "Vzz_axis": "along b (towards a neighbouring Zn)", "isotope": "115In", "quadrupole_coupling_size_MHz": 38.3, "highest_NQR_line_MHz": 6.36}}}, "structure": {"cell": {"a": 4.483, "b": 16.497, "c": 4.401}, "sites": [["Ba", "4i", 0, 0.119, 0], ["Zn", "4j", 0, 0.2859, 0.5], ["In", "2c", 0.5, 0, 0.5]], "relaxed_in": "r²SCAN", "starting_structure": "a calculated one from the Alexandria database"}, "ground_state": {"method": "r²SCAN", "program": "dft", "energy_above_hull_meV_per_atom": 65, "magnetic_order": "none"}, "notes_on_the_results": {"notes": ["By Löwdin's projections, In's p orbital along the axis of Vzz holds 0.86 electrons, and the two across it 0.67 each on average. These counts move charge from anions to cations, so they compare only between sites with like neighbours, and to about 0.03 electron. In our tests an imbalance of under 0.2 electron followed the gradient poorly.", "At Ba and Zn, a coarser mesh of k-points may change the gradient by up to a quarter, or by 0.04 × 10²¹ V/m² where it is small.", "The remaining notes are on the crystal's structure and ground state.", "Another structure of this formula, one from Alexandria in space group Immm, lies 23 meV per atom below the crystal."]}, "run_times": {"this_property": ["r²SCAN single point with electric field gradients (5 atoms, 2,376 k-points): 14 s on 16 vCPUs (AMD EPYC).", "r²SCAN single point with electric field gradients (5 atoms, 1,188 k-points): 26 s on 4 vCPUs (AMD EPYC).", "r²SCAN single point (5 atoms, 576 k-points): 21 s on 4 vCPUs (AMD EPYC).", "Together these used 6.9 vCPU-minutes."]}}